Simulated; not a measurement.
{"formula": "C22H26CuF6N6O2Si", "space_group": "P-1", "property": "Bader charges", "method": {"name": "r²SCAN+rVV10, with Bader's analysis of the density", "program": "our DFT code", "known_error": "In our tests on over 100 crystals, our DFT code's and VASP's mean charges of an element differed by 0.01 e in the median, and by about 0.3 e at most, in perchlorates, where our DFT code's match a calculation with all the electrons."}, "notes": ["Sites are numbered by element in the order of the structure's list, and are given only where an element's atoms differ by 0.05 e or more.", "A Bader charge is not an oxidation state: in a salt it's usually smaller, and in an alloy it also counts how the atoms share the space.", "Our own script averages the atoms' charges, and gives any maximum of the density on a bond between two like atoms of a non-metal or metalloid to those atoms.", "The remaining notes are on the crystal's structure and ground state.", "Without a U, the gap in r²SCAN+rVV10 of a compound with moments on an open d shell can be several times too narrow.", "r²SCAN+rVV10 can choose the wrong magnetic order, or give one to a crystal that really has none."], "caution": "The crystal's structure or ground state is in some doubt; see the notes after the results.", "values": {"mean_charges_e": {"N": -1.33, "H": 0.15, "Cu": 1.16, "Si": 3.41, "C": 0.32, "O": -1.19, "F": -0.87}, "charges_of_unlike_sites_e": {"H1": -0.01, "H2": 0.03, "H3": 0.07, "H4": 0.11, "H5": 0.05, "H6": 0.09, "H7": 0.63, "H8": 0.1, "H9": 0.53, "H10": 0.11, "H11": 0.09, "H12": 0.13, "H13": 0.08, "C1": 0.49, "C2": 0.48, "C3": 0.01, "C4": 1.05, "C5": -0.01, "C6": -0.01, "C7": 0.51, "C8": 1.03, "C9": 0.0, "C10": -0.02, "C11": -0.02}, "mean_basin_volumes_Å3": {"N": 12.4, "H": 5.4, "Cu": 9.7, "Si": 2.3, "C": 10.2, "O": 15.9, "F": 14.5}}, "structure": {"cell": {"a": 7.884, "b": 8.312, "c": 9.763, "alpha": 112.2, "beta": 90.78, "gamma": 100.58}, "sites": [["N", "2i", 0.1255, 0.0559, 0.8413], ["N", "2i", 0.2063, 0.908, 0.0335], ["N", "2i", 0.2421, 0.7994, 0.7785], ["H", "2i", -0.0004, 0.4581, 0.1584], ["H", "2i", 0.0372, 0.4783, 0.3447], ["H", "2i", 0.0604, 0.3007, 0.9018], ["H", "2i", 0.1612, 0.3473, 0.6742], ["H", "2i", 0.2045, 0.5707, 0.2596], ["H", "2i", 0.2002, 0.0169, 0.2598], ["H", "2i", 0.25, 0.3024, 0.2466], ["H", "2i", 0.2754, 0.1093, 0.4841], ["H", "2i", 0.2873, 0.7044, 0.694], ["H", "2i", 0.3024, 0.8364, 0.5314], ["H", "2i", 0.4118, 0.852, 0.3113], ["H", "2i", 0.4478, 0.6185, 0.8397], ["H", "2i", 0.47, 0.3576, 0.9031], ["Cu", "1a", 0, 0, 0], ["Si", "1h", 0.5, 0.5, 0.5], ["C", "2i", 0.0962, 0.4599, 0.2405], ["C", "2i", 0.1141, 0.2022, 0.8157], ["C", "2i", 0.1666, 0.2264, 0.69], ["C", "2i", 0.2003, 0.933, 0.7437], ["C", "2i", 0.2304, 0.0906, 0.5824], ["C", "2i", 0.246, 0.9418, 0.6076], ["C", "2i", 0.2585, 0.9266, 0.1714], ["C", "2i", 0.2794, 0.8051, 0.9179], ["C", "2i", 0.3747, 0.8357, 0.1992], ["C", "2i", 0.3946, 0.7027, 0.9364], ["C", "2i", 0.4405, 0.7181, 0.0781], ["O", "2i", 0.1514, 0.2951, 0.1816], ["F", "2i", 0.2933, 0.5138, 0.5436], ["F", "2i", 0.4255, 0.2963, 0.3618], ["F", "2i", 0.4784, 0.5964, 0.3787]], "relaxed_in": "r²SCAN+rVV10", "starting_structure": "a measured one from the Crystallography Open Database"}, "ground_state": {"method": "r²SCAN+rVV10", "program": "our DFT code", "energy_above_hull_meV_per_atom": 207, "magnetic_order": "ferromagnetic", "kind_of_order_is_decided_in_this_method": false}, "notes_on_the_results": {"notes": ["The remaining notes are on the crystal's structure and ground state.", "The magnetic order is undecided, since the lowest states are too close to rank with confidence. The spins lie 7.9 Å or more apart and hardly couple, so they would be paramagnetic at all but the lowest temperatures."]}, "run_times": {"this_property": ["Our DFT code, r²SCAN+rVV10 single point with Bader charges (64 atoms, 80 k-points, spin-polarised): 85 s on 16 vCPUs (AMD EPYC)."]}}